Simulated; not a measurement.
{"formula": "C13H15ClN2O", "space_group": "P2_1", "property": "orbital make-up of the electronic states", "method": {"name": "r²SCAN+rVV10, with Löwdin's projections of the states", "program": "our DFT code", "known_error": "In our tests on 61 crystals, our DFT code and VASP agreed within 0.05 eV on a centre and 1 point on a share nine times in ten, but another choice of orbitals often changes a share by 10 to 60% of itself, and typically moves a centre by 0.1 eV, or by 0.3 for an early metal's d and 0.7 for a metal's p."}, "notes": ["Our DFT code projects the states on free atoms' orbitals, made orthogonal by Löwdin's method, and our own script averages over energy, so counts and shares are approximate.", "A shell's centre is the mean energy of the middle 80% of its filled states, over all its element's atoms, and its marks are the means around their 10% and 90% points. Its count includes its share of the bonds, so a formally empty shell has one too.", "Energies are from the valence-band top, and states are counted down to −12 eV. A shell may have gaps between its marks, so its centre is a mean and needn't be a level. Weight in a distant band can pull a mark far out, and the centre too.", "The shares of the highest filled and the lowest empty state are means over any states that are degenerate with them. Those within 0.3 eV can differ, since a flatter band nearby can outweigh that state.", "The rest of the states lies in shells that aren't named, such as most elements' outer s, or in no orbital, as between the atoms.", "The remaining notes are on the crystal's structure and ground state.", "In a crystal of molecules, the gap in r²SCAN+rVV10 was typically 35 to 45% narrower than by G₀W₀ in our tests."], "caution": "Some of these results are doubtful; see the notes after them.", "structure": {"cell": {"a": 8.603, "b": 6.962, "c": 9.528, "beta": 94.45}, "sites": [["C", "2a", 0.015, 0, 0.1721], ["C", "2a", 0.0356, 0.138, 0.626], ["C", "2a", 0.0672, 0.1572, 0.785], ["C", "2a", 0.12, 0.3575, 0.8357], ["C", "2a", 0.3113, 0.3596, 0.2717], ["C", "2a", 0.3413, 0.3134, 0.0143], ["C", "2a", 0.3679, 0.8109, 0.6714], ["C", "2a", 0.3767, 0.3797, 0.4071], ["C", "2a", 0.395, 0.7578, 0.0446], ["C", "2a", 0.4032, 0.3184, 0.1593], ["C", "2a", 0.4331, 0.7949, 0.8114], ["C", "2a", 0.4479, 0.2808, 0.9137], ["C", "2a", 0.4621, 0.8545, 0.5663], ["H", "2a", 0.0003, -0.0088, 0.5983], ["H", "2a", 0.037, 0.6191, 0.1615], ["H", "2a", 0.0571, 0.734, 0.416], ["H", "2a", 0.0832, 0.9824, 0.2731], ["H", "2a", 0.092, 0.964, 0.0887], ["H", "2a", 0.1455, 0.7091, 0.8728], ["H", "2a", 0.1109, 0.3232, 0.0534], ["H", "2a", 0.1406, 0.1689, 0.5721], ["H", "2a", 0.1573, 0.0545, 0.8223], ["H", "2a", 0.2082, 0.4129, 0.7691], ["H", "2a", 0.1864, 0.3769, 0.2524], ["H", "2a", 0.2431, 0.7928, 0.6505], ["H", "2a", 0.3061, 0.4166, 0.4924], ["H", "2a", 0.3141, 0.7296, 0.1243], ["H", "2a", 0.4113, 0.2711, 0.8029], ["O", "2a", 0.0316, 0.695, 0.84], ["N", "2a", 0.1891, 0.3509, 0.9802], ["N", "2a", 0.3333, 0.7636, 0.9132], ["Cl", "2a", 0.3805, 0.8814, 0.3952]], "relaxed_in": "r²SCAN+rVV10", "starting_structure": "a measured one from the Crystallography Open Database"}, "values": {"filled_shells": {"C 2p": {"electrons_per_atom": 2.8, "centre_eV": -5.37, "lower_mark_eV": -9.7, "upper_mark_eV": -1.7}, "H 1s": {"electrons_per_atom": 0.7, "centre_eV": -5.97, "lower_mark_eV": -10.7, "upper_mark_eV": -2.9}, "O 2p": {"electrons_per_atom": 4.8, "centre_eV": -3.92, "lower_mark_eV": -8.7, "upper_mark_eV": -1.3}, "N 2p": {"electrons_per_atom": 3.7, "centre_eV": -4.8, "lower_mark_eV": -10.3, "upper_mark_eV": -0.5}, "Cl 3p": {"electrons_per_atom": 5.1, "centre_eV": -3.75, "lower_mark_eV": -7.1, "upper_mark_eV": -1.9}}, "shares_within_0.3_eV_of_the_valence_band_top_percent": {"N 2p": 48, "C 2p": 47, "O 2p": 1, "H 1s": 1, "Cl 3p": 1, "the rest": 2}, "shares_within_0.3_eV_of_the_conduction_band_bottom_percent": {"C 2p": 79, "N 2p": 13, "Cl 3p": 1, "H 1s": 1, "the rest": 6}, "shares_of_the_highest_filled_state_percent": {"N 2p": 48, "C 2p": 46, "O 2p": 3, "H 1s": 1, "the rest": 2}, "shares_of_the_lowest_empty_state_percent": {"C 2p": 77, "N 2p": 14, "Cl 3p": 2, "H 1s": 1, "the rest": 6}}, "ground_state": {"method": "r²SCAN+rVV10", "program": "our DFT code", "energy_above_hull_meV_per_atom": 192, "magnetic_order": "none"}, "notes_on_the_results": {"notes": ["What a shell has below the lowest energy that is counted, as in the 2s bands of N, O and F, is left out, so its count can be short. That limit may run through a band here, so the marks and centres of H 1s and N 2p may depend on it."]}, "run_times": {"this_property": ["Our DFT code, r²SCAN+rVV10 single point with density of states (64 atoms, 36 k-points, 336-point k-mesh for the density of states): 4.8 min on 16 vCPUs (Intel Xeon)."]}}